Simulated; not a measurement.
{"formula": "Mg3HgS4", "space_group": "P-43m", "property": "point defect", "of": {"defect": "Cr on Mg's site"}, "method": {"name": "r²SCAN supercell at one k-point, searched from several starting structures in PBEsol, corrected for its size, and set against HSE06's band edges", "program": "VASP 6.6.1, with our DFT code for the band edges and the permittivity, and pydefect 0.10.1 for the correction", "known_error": "Twenty-nine levels of Ti to Cu, nearly all in tetrahedral semiconductors, were 0.2 eV from measured ones on average, but both in gaps of over 3.5 eV were 0.8 too high; formation energies were 0.5 eV off for Schottky and Frenkel pairs, nearly all in halides, and a like calculation of neutral oxygen vacancies was 0.8 eV off."}, "notes": ["The remaining notes are on the crystal's structure and ground state.", "The gap in r²SCAN is typically 20 to 30% too narrow, by our tests."], "caution": "Some of these results are doubtful; see the notes after them.", "structure": {"cell": {"a": 5.724}, "sites": [["Mg", "3c", 0, 0.5, 0.5], ["Hg", "1a", 0, 0, 0], ["S", "4e", 0.2587, 0.2587, 0.2587]], "relaxed_in": "r²SCAN", "starting_structure": "a calculated one, made by putting other elements into a structure from the Materials Project or the Crystallography Open Database and relaxing it with the learned potential PET-OMat"}, "values": {"host_band_gap_eV": 2.98, "stable_charges": [2, 1, 0], "further_charges_may_be_stable": true, "transition_levels": [{"charges": "+2/+1", "above_valence_band_eV": 0.77, "below_conduction_band_eV": 2.21}, {"charges": "+1/0", "above_valence_band_eV": 1.61, "below_conduction_band_eV": 1.37}], "formation_energy_with_fermi_level_at_valence_band_top_eV": {"+3": -0.62, "+2": -0.94, "+1": -0.17, "0": 1.44, "-1": 4.44}, "formation_energy_with_fermi_level_in_mid_gap_eV": 1.32, "growth_for_these_energies": {"favours_the_defect": "most", "chemical_potentials_from_elements_at_0_K_eV": {"Cr": -2.02, "Mg": -2.87}, "in_equilibrium_with": ["the phases into which the crystal would decompose, in its place", "elemental Hg", "solid HgS from the Materials Project", "solid MgS from the Materials Project", "solid HgCr₂S₄ from the Materials Project"]}, "unpaired_electrons": {"+2": 2, "+1": 3, "0": 4}, "capture_of_a_carrier": {"charge_before": 0, "captures": "hole", "zero_phonon_line_eV": 1.61, "relaxation_energy_eV": 0.53, "mean_phonon_energy_meV": 31, "huang_rhys_factor": 16.8, "classical_barrier_to_nonradiative_capture_eV": 0.56, "emission_peak_if_radiative_eV": 1.08, "emission_width_at_300_K_eV": 0.41}}, "ground_state": {"method": "r²SCAN", "program": "our DFT code", "energy_above_hull_meV_per_atom": 34, "magnetic_order": "none"}, "notes_on_the_results": {"notes": ["Charges from +4 to −4 were calculated, in a supercell of 48 atoms whose images lie 9.9 Å apart. There, at one mean-value k-point, away from Γ, VASP relaxed 48 defect structures with PBEsol, and then, with r²SCAN, the best at each charge that the defect held. A relaxation stops, often at its first step in the second functional, once it is predicted to gain under 4 meV more in the first or 8 meV in the second, and that gain is counted. One that runs out of steps may have up to 50 meV left. The size correction (after Kumagai and Oba) uses a static permittivity of 8.5.", "Aligned by the mean electrostatic potential, HSE06's valence-band top lies 0.41 eV below r²SCAN's, and its conduction-band bottom 0.17 eV above r²SCAN's, whose gap is 2.40 eV with the supercell's settings. These values leave out spin–orbit coupling, which narrows the ground state's gap by 0.02 eV. Unless it is said below, a deep level stays put while those edges move, so its depth changes by that edge's shift.", "No negative state was found to be stable in the gap (though the crossing (0/−1) lies only 0.02 eV inside the conduction band).", "At a charge of +2, with two unpaired electrons and 89% of the atoms' spin on one Cr, it has 4 S at 2.23 Å, where Mg had 4 S at 2.45 Å. At a charge of +1, with three unpaired electrons and 93% of the atoms' spin on one Cr, it has 4 S at 2.33 Å, where Mg had 4 S at 2.45 Å. At a charge of 0, with four unpaired electrons and 95% of the atoms' spin on one Cr, it has 4 S at 2.42 Å, where Mg had 4 S at 2.45 Å.", "These energies put the crystal 34 meV per atom above its competing phases of other formulas, so it is taken as level with them, which narrows the chemical potentials' range or fixes them.", "At a charge of 0 the defect can capture a hole from the valence-band top, which frees 1.61 eV. The atoms then move, by 3.2 amu^½ Å in mass-weighted distance, and give 0.53 eV to phonons, so the emission peaks at 1.08 eV. Of that relaxation, 0.17 eV is the correction for the cell's size, mostly for the ions' polarisation beyond it. The motion and its forces are only those within the cell. By the forces that set off that motion, the phonons' mean energy is 31 meV, and so the Huang–Rhys factor is 17. That makes the band 0.30 eV wide at half its height in the cold, and 0.41 eV at 300 K. The two states' parabolas cross 0.56 eV up, which is the classical barrier to capture without light. Any error in HSE06's gap passes into these energies. Stiff modes rule the phonons' mean energy, so the Huang–Rhys factor is a lower bound. This isn't the light of a transition within Cr's own d or f shells, which wasn't calculated. The hole is taken from its band's edge, though by this method it first traps itself in this crystal, by 0.22 eV, which would lower the zero-phonon line by as much. In our tests in GaN, this method's emission peaks were 0.15 to 0.9 eV too low.", "Where Cr has a partly filled d or f shell, its levels are less sure, since r²SCAN misplaces such a shell. At a charge of +4 a state with two unpaired electrons lay lowest in PBEsol, but had some of its charge in a band. So the one that was kept, with no unpaired electrons, may be an excited state, and that charge more stable than it seems.", "With the Fermi level at the valence-band top, the formation energy is 0.41 eV at a charge of +4, 9.01 eV at −2, 12.18 eV at −3 and 15.91 eV at −4. By these runs those charges are never stable, and in a larger cell the defect may not keep them.", "With the Fermi level less than 0.47 eV above the valence-band top its energy is below zero, so it would form until it had pushed the Fermi level back.", "The size correction reaches 1.9 eV, so the energy at a charge of +3 is less sure. Only the nearest neighbours are listed, so longer bonds may be left out. HSE06 often makes so wide a gap too narrow, by a few tenths of an eV or, in the widest, by over 2 eV, so levels may lie further from one edge or both than is given, and one just inside the true gap may be missed. The edges' error also passes into the formation energies of charged states, and of those with a shallow or localised carrier.", "Another form of this crystal is 4 meV per atom lower, so this one may be unstable to a distortion that this supercell can't hold."]}, "run_times": {"this_property": ["Our DFT code, r²SCAN single point (8 atoms, 54 k-points): 3 s on 4 vCPUs (AMD EPYC 9R45).", "Our DFT code, HSE06 single point with band energies (8 atoms, 54 k-points, bands at 2 k-points): 20 s on 16 vCPUs (AMD EPYC).", "Our DFT code, r²SCAN single point with band energies (8 atoms, 5×5×5 k-mesh, bands at 4 k-points): 5 s on 4 vCPUs (Intel Xeon 6975P-C).", "Our DFT code, r²SCAN DFPT Γ-point phonons, permittivity and Born charges with their ground state (8 atoms, 5×5×5 k-mesh, further k-points of its own for the field's response): 23 s on 16 vCPUs (AMD EPYC).", "pydefect, finite-size charge corrections, 54 runs: 2 to 4 s each on 4 vCPUs, summing to 2.2 min.", "Its runs, timed or not, include those on the perfect crystal, and any on an element, but not those behind its hull of competing phases."]}}